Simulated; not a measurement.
{"material": "amorphous Ti₇₉Al₂₁ oxide", "nominal_atomic_percent": {"Al": 7.25, "O": 65.46, "Ti": 27.29}, "how_its_cells_were_made": "The learned potential PET-MAD-S 1.6 cooled 6 melts of about 100 atoms (starting temperature 2900 to 3300 K) at 63 to 73 K/ps, with its pressure corrected to DFT's, to 45% of their starting temperature, and then to 300 K in a few ps. VASP, in r²SCAN+rVV10 without spin, then relaxed each glass's atoms and volume at 0 K. Springs kept the hot anions from pairing. So fast a quench leaves more disorder than a real glass has, and the composition may really crystallise or unmix.", "cell": "Number 6 of 6. One cell's values scatter about the glass's.", "atoms_in_the_cell": {"Al": 8, "O": 68, "Ti": 28}, "structure": {"method": "A learned potential's quench, last relaxed in r²SCAN+rVV10 by our DFT code.", "cubic_cell_side_angstrom": 10.516, "positions_angstrom": {"Al": [[5.32, 3.07, 2.28], [7.73, 1.94, 1.71], [6.31, 1.58, 4.7], [3.57, 4.79, 6.92], [2.48, 9.08, 7.48], [1.72, 6.66, 5.38], [6.67, 4.37, 10.32], [7.96, 4.08, 5.43]], "O": [[7.87, 5.18, 6.82], [9.73, 3.61, 7.83], [2.98, 9.88, 2.32], [1.3, 2.3, 1.93], [9.59, 6.88, 3.33], [8.14, 5.17, 4.08], [3.92, 0.33, 0.22], [7.93, 7.15, 1.52], [5.92, 6.57, 2.69], [5.49, 1.02, 6.29], [6.99, 8.31, 10.09], [4.41, 8.31, 10.18], [6.37, 6.6, 5.13], [5.08, 3.45, 0.46], [10.1, 4.07, 2.53], [9.65, 8.98, 0.02], [3.3, 5.43, 8.57], [0.89, 0.51, 3.94], [2.07, 7.4, 7.07], [3.85, 2.03, 2.52], [8.25, 5.26, 9.79], [6.71, 2.48, 3.19], [4.49, 4.25, 3.42], [9.13, 1.48, 2.76], [3.4, 5.87, 5.48], [2.59, 3.15, 9.99], [0.39, 5.9, 8.77], [7.69, 8.59, 4.02], [3.51, 7.05, 2.76], [7.82, 10.08, 1.72], [1.52, 3.23, 4.37], [7.91, 1.62, 7.34], [1.44, 8.31, 4.62], [10.49, 6.16, 0.97], [2.72, 10.24, 5.94], [1.94, 8.63, 9.34], [9.59, 3.45, 4.98], [4.21, 9.37, 7.66], [10.06, 9.27, 2.72], [6.29, 0.03, 9.38], [8.39, 1.37, 0.04], [6.9, 3.02, 9.11], [4.55, 1.95, 8.45], [5.49, 5.78, 0.06], [7.69, 3.74, 1.18], [0.35, 1.67, 6.34], [0.21, 1.42, 9.09], [2.71, 4.59, 1.58], [8.7, 7.28, 7.74], [5.16, 0.29, 4.02], [5.43, 9.02, 1.83], [1.4, 5.86, 3.63], [1.39, 8.19, 1.56], [6.02, 1.31, 1.28], [0.9, 9.86, 7.59], [9.61, 9.74, 5.77], [1.41, 0.14, 0.18], [2.63, 6.38, 0.1], [10.28, 3.37, 10.49], [8.93, 10.35, 8.61], [0.33, 5.52, 5.82], [4.5, 8.37, 4.92], [7.74, 0.55, 4.89], [6.84, 9.07, 6.88], [6.64, 3.04, 5.62], [5.79, 7.03, 8.03], [5.15, 4.2, 7.21], [2.18, 3.74, 6.92]], "Ti": [[1.93, 6.69, 8.87], [7.94, 9.98, 10.36], [4.67, 6.71, 4.24], [7.6, 6.85, 3.48], [3.62, 4.74, 10.37], [0.24, 10.03, 9.3], [5.97, 2.65, 7.42], [9.72, 7.73, 1.52], [8.12, 10.36, 6.63], [1.38, 9.33, 3.18], [1.25, 2.17, 0.05], [2.87, 3.45, 3.09], [9.14, 5.57, 8.2], [5.95, 7.45, 0.94], [2.81, 9.36, 0.44], [7.08, 7.06, 6.83], [9.4, 4.61, 0.84], [8.91, 2.04, 8.81], [0.52, 3.54, 6.42], [5.19, 1.46, 10.0], [5.56, 8.73, 8.8], [0.14, 2.3, 3.36], [10.12, 5.22, 4.02], [0.75, 0.08, 5.81], [4.53, 10.01, 5.78], [2.09, 6.39, 1.97], [8.52, 10.06, 3.42], [4.76, 0.11, 2.23]]}}, "density": {"method": "The volume that VASP's r²SCAN+rVV10 gave after the learned potential's quench.", "known_error": "It was 4% from the measured density (root mean square) in 45 oxide glasses and dense films.", "g_per_cm3": 3.78}, "thermal_conductivity": {"method": "Calculated by the harmonic theory of Allen and Feldman, in r²SCAN+rVV10 without spin, by our plane-wave PAW DFT code. That relaxed the cell's atoms again at its volume, to 0.003 eV/Å, and found its force constants by perturbation theory, at 500 eV and Γ. They were interpolated to 4×4×4 wavevectors, with the long-ranged forces of the Born charges. A mode's diffusivity sums its couplings to the others by the heat flux, and we gave that sum's delta function a Gaussian's standard deviation of 1.3 meV, which is four spacings of the lower half of the modes. The modes have Bose–Einstein statistics, and the structure is frozen at every temperature. Anharmonicity, the long free paths of sound waves, any electrons' heat and a film's interfaces are left out.", "known_error": "It usually reads low, and it failed its check on films. For about 55 bulk oxide glasses at room temperature, it gave a median 0.8 of the measured value, and 0.65 to 1.1 for eight in ten. About a quarter of those were measured as diffusivities, which we multiplied by our own heat capacities. For 19 oxide and nitride films the median was 0.8 too, but that range was 0.5 to 1.6, and it predicted the changes between one laboratory's films no better than assuming none. In–Zn and In–Ga–Zn oxides read 0.45 to 0.75, and no oxide of Hf or Zr could be checked. Other temperatures are nearly unchecked, and the cold values can be much lower still, as Si₃N₄'s was at 100 K.", "at_300_k_w_per_m_k": 1.29, "along_x_y_and_z_at_300_k_w_per_m_k": [1.36, 1.24, 1.27], "by_temperature_w_per_m_k": {"100 K": 0.552, "150 K": 0.832, "200 K": 1.04, "250 K": 1.19, "300 K": 1.29, "400 K": 1.43, "500 K": 1.5, "600 K": 1.55}}, "dielectric_response": {"method": "Perturbation theory in r²SCAN+rVV10 by our DFT code, on a shifted 2×2×2 mesh, with the ions' part from the harmonic modes at Γ. One soft mode can dominate that part in a cell.", "known_error": "These weren't themselves checked against measurements. In 356 oxide cells both constants were a median 2% above those of a method in VASP, whose static constant erred by about 25% against measured oxides. That one was 1.6 to 1.8 times too high for five of nine films with much La or Zr, and only 0.4 to 0.6 of the four highest measured constants, those of Nb₂O₅, SrTa₂O₆, LaLuO₃ and a bismuth borate.", "electronic_dielectric_constant": 5.03, "static_dielectric_constant": 30.8, "mean_born_charges_e": {"Al": 3.26, "O": -2.48, "Ti": 5.1}}, "run_times": ["r²SCAN+rVV10 relaxation, perturbation theory with a field and Allen–Feldman sums in our DFT code (104 atoms): 560 s on 16 vCPUs (AMD EPYC)."]}